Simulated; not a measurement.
{"formula": "Sr2AuGe3", "space_group": "Fmmm", "property": "relaxed structure and formation energy", "method": {"name": "r²SCAN", "program": "dft", "known_error": "On alloys and other crystals with few anions or none in our tests, it missed measured formation enthalpies by 0.05 eV per atom and volumes by 1.5% on average. Its competing phases and elements may have used any of our builds. Put on one zero, their energies agreed within 0.13 meV per atom in nine of ten, but about one magnetic run in fifty ended in another state."}, "notes": ["A learned potential took the relaxation's first steps, and DFT finished it. No distortion of lower symmetry was looked for, except any that an order of spins or orbitals brings, so the crystal may be unstable against one.", "The values with spin–orbit coupling rest on a further run, with no atom moved. All the others leave it out.", "The hull is built from a list of measured and predicted phases of these elements, in the same method. Most of those were relaxed by a learned potential and then loosely by DFT, which in a few left the potential's cell as it was.", "In our tests the cohesive energies of 22 transition metals missed by 0.4 eV per atom on average, and a compound carries its elements' errors in proportion.", "The states at the Fermi level are averaged over about 0.1 eV.", "A label such as Sr1 counts that element's sites, in the structure's order.", "The formation energy is relative to fcc Sr (ferromagnetic in r²SCAN, unlike the real metal; the moments lower that metal by about 8 meV per Sr atom), fcc Au and diamond Ge.", "Our list of phases has no other structure of this formula, so none was compared."], "structure": {"cell": {"a": 8.652, "b": 9.282, "c": 14.965}, "sites": [["Sr", "8f", 0.25, 0.25, 0.25], ["Sr", "8h", 0, 0.2482, 0], ["Au", "8i", 0, 0, 0.3336], ["Ge", "8i", 0, 0, 0.1651], ["Ge", "16n", 0.2483, 0, 0.0824]], "relaxed_in": "r²SCAN", "before_relaxation": {"source": "a calculated one, made by putting other elements into a structure from the Materials Project or the Crystallography Open Database and relaxing it with the learned potential PET-OMat", "space_group": "Fmmm", "cell": {"a": 8.767, "b": 9.251, "c": 15.168}, "sites": [["Sr", "8f", 0.25, 0.25, 0.25], ["Sr", "8h", 0, 0.2466, 0], ["Au", "8i", 0, 0, 0.3335], ["Ge", "8i", 0, 0, 0.1656], ["Ge", "16n", 0.2493, 0, 0.0828]]}}, "values": {"formation_energy_eV_per_atom": -0.722, "energy_above_hull_meV_per_atom": 0, "cohesive_energy_eV_per_atom": 3.83, "band_gap_eV": 0.0, "states_at_fermi_level_per_eV_per_atom": 0.13, "unenhanced_sommerfeld_coefficient_mJ_per_K2_per_mol_of_atoms": 0.31, "density_g_per_cm3": 6.52, "volume_Å3_per_atom": 25.04, "magnetic_order": "none", "formation_energy_with_spin_orbit_eV_per_atom": -0.73, "band_gap_with_spin_orbit_eV": 0.0, "states_at_fermi_level_with_spin_orbit_per_eV_per_atom": 0.14, "dimensions_of_bonding": 3, "is_polar": false, "nearest_neighbours_Å": {"Ge–Ge": 2.47, "Au–Ge": 2.51, "Sr–Ge": 3.38, "Sr–Au": 3.41}, "neighbours": {"Sr1": "4 Au at 3.41 Å and 8 Ge at 3.42 Å", "Sr2": "10 Ge (6 at 3.38 and 4 at 3.42 Å) and 2 Au at 3.41 Å", "Au": "3 Ge (2 at 2.51 and 1 at 2.52 Å) and 6 Sr at 3.41 Å", "Ge1": "2 Ge at 2.48 Å, 1 Au at 2.52 Å and 6 Sr (2 at 3.38 and 4 at 3.42 Å)", "Ge2": "2 Ge at 2.47 and 2.48 Å, 1 Au at 2.51 Å and 6 Sr (2 at 3.38 and 4 at 3.42 Å)"}, "lowest_mixture_of_other_formulas": [{"formula": "Sr3Au2Ge4", "space_group": "C2/m", "share_of_atoms": 0.75, "formation_energy_eV_per_atom": -0.726, "structure_is_from": "Alexandria"}, {"formula": "SrGe2", "space_group": "P-3m1", "share_of_atoms": 0.25, "formation_energy_eV_per_atom": -0.572, "structure_is_from": "the Materials Project"}], "energy_above_that_mixture_meV_per_atom": -34}, "notes_on_the_results": {"notes": ["The relaxed crystal is itself among the listed phases, one from OQMD.", "No moments survive from a start with parallel spins.", "Its electrons could fill whole bands, but these overlap the next by at least 1.15 eV."]}, "run_times": {"relaxation_and_ground_state": ["The learned potential PET-MAD, first guess at the structure, which DFT may not use (12 atoms): 11 s on 4 vCPUs (AMD EPYC).", "r²SCAN single point, 3 runs (12 atoms): from 16 s (32 k-points, spin-polarised) to 27 s (128 k-points, spin-polarised, light settings) on 4 vCPUs (AMD EPYC), summing to 60 s.", "r²SCAN single point (12 atoms, 288 k-points): 19 s on 16 vCPUs (AMD EPYC).", "r²SCAN relaxation (12 atoms, 147 k-points, 5 steps): 15 s on 16 vCPUs (AMD EPYC).", "r²SCAN single point with band energies (12 atoms, 144 k-points, bands at 137 k-points): 19 s on 16 vCPUs (AMD EPYC).", "r²SCAN single point with density of states (12 atoms, 75 k-points, 600-point k-mesh for the density of states): 12 s on 16 vCPUs (AMD EPYC).", "r²SCAN+SOC single point with density of states (12 atoms, 75 k-points, 600-point k-mesh for the density of states): 38 s on 16 vCPUs (AMD EPYC).", "Together these used 32 vCPU-minutes."]}}